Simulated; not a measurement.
{"reaction": "Si(NHtBu)4 → Si(NH2)(NHtBu)3 + Me2C=CH2", "what": "Loss of an alkene from NHtBu in tetrakis(tert-butylamino)silane, in the gas", "ligands": {"NHtBu": "tert-butylamido", "NH2": "amido"}, "about": "Each species is calculated as one uncharged molecule in vacuum, in its lowest form found, whatever its form in a real solid, liquid or vapour. Molecules are chosen to fill series, and some have never been made.", "series": ["Loss of an alkene from NHtBu in M(NHtBu)4, in the gas", "Loss of an alkene from X in SiX4, in the gas", "Loss of an alkene from NHtBu in Si(NHtBu)Z3, in the gas"], "method": {"program": "The DFT code, in Gaussian basis sets, with all electrons and scalar relativity (X2C).", "structures": "Shapes, conformers and spins were searched with the learned potential OrbMol-v2. The lowest few of each spin were then relaxed in PBE0-D3(BJ), which also gave the harmonic vibrations. That used x2c-TZVPPall on C and H, and the energies' basis on other atoms.", "energies": "Single points on those structures, each with a search for lower electronic states, in x2c-TZVPPall (quadruple zeta from K on) with added diffuse functions, and with no counterpoise correction. Open shells are unrestricted, and so is a singlet where that lowers it. Each species has the spin that is lowest in ωB97M-V, which is the main method. ωB97M(2) is a double hybrid.", "thermal_terms": "An ideal gas at 1 bar, of rigid rotors with PBE0-D3(BJ)'s unscaled harmonic vibrations. The entropy of modes under about 100 cm⁻¹ is damped by Grimme's formula. Only one conformer counts, so entropies and free energies of floppy molecules are rough. All the methods share these terms, and the spin–orbit shift.", "charges_and_bond_orders": "Intrinsic charges and spin populations come from the DFT code's own form of intrinsic atomic orbitals, and bond orders are Wiberg–Mayer indices in similar orbitals.", "spin_orbit_coupling": "Only degenerate radicals' first-order lowering is counted, from their PBE0 orbitals, or for a free atom from the DFT code's built-in PBE atom."}, "check_against_measurements": "This kind of step is unchecked, as the check had no such case. On 16 measured enthalpies of reductive elimination (of H2, CH4, SiH4 or a halogen, mostly from groups 13 and 14), ωB97M-V is off by a mean of 11 kJ/mol (3.7%), and passes the marks that were set beforehand.", "check_of_the_search": "Of 139 random reactions that were searched again, with 2.5 times the effort and other random starts, 0 of 263 species and 2 of 32 saddles came out over 4 kJ/mol lower. The largest fall in a barrier was 41 kJ/mol (13%). The reaction enthalpies moved by a mean of 0.1 kJ/mol (0.04%). That leaves out 1 whose repeat hadn't ended.", "products_less_reactants": {"enthalpy_at_298_K_kJ_per_mol": {"ωB97M-V": 64.5, "PBE0-D3(BJ)": 69.2, "r²SCAN-D4": 60.4, "ωB97M(2)": 64.6}, "agreement": "The 4 values agree on its sign. They span 9 kJ/mol, or 14% of ωB97M-V's.", "its_parts_kJ_per_mol": {"ωB97M-V electronic energy": 73.5, "spin–orbit shift": 0.0, "PBE0-D3(BJ) zero-point energy": -10.7, "heating to 298 K": 1.6}, "PBE0-D3(BJ)_entropy_at_298_K_J_per_mol_K": 206, "ωB97M-V_Gibbs_energy_at_1_bar_kJ_per_mol": {"298 K": 3, "500 K": -41, "700 K": -85}, "D3(BJ)_dispersion's_part_of_PBE0's_value_kJ_per_mol": 28.0}, "barrier": {"path": "One step, in the reactant's spin, in which a hydrogen moves from the alkyl group's second carbon to the ligand's donor atom, whose bond to that group breaks. No other mechanism was searched, and one may be faster.", "search": "It's the lowest found in 48 tries with the learned potential OrbMol-v2, refined in PBE0-D3(BJ). Only the potential's own saddle, which lies close by, was followed downhill to both sides.", "check_against_measurements": "This kind of step is unchecked, as the check had no such case. A check on 9 measured activation energies (of β-hydride elimination from alkyls of B, Al and Ga, and of the decay of SiH4, Si2H6 and GeH4) missed its marks, as only 5 gave a saddle in PBE0. With ωB97M-V added for such saddles, 9 of the same cases give one, and ωB97M-V is off by a mean of 10 kJ/mol (6.3%), and most on Si2H6, whose saddle lies under its products. Its changes between like molecules are 83% off, and too few are clear for a verdict.", "from_the_separate_reactants_to_the_saddle_without_tunnelling": {"enthalpy_at_298_K_kJ_per_mol": {"ωB97M-V": 277.2, "PBE0-D3(BJ)": 270.6, "r²SCAN-D4": 267.7, "ωB97M(2)": 280.0}, "agreement": "The 4 values agree on its sign. They span 12 kJ/mol, or 4% of ωB97M-V's.", "its_parts_kJ_per_mol": {"ωB97M-V electronic energy": 291.4, "spin–orbit shift": 0.0, "PBE0-D3(BJ) zero-point energy": -11.9, "heating to 298 K": -2.2}, "PBE0-D3(BJ)_entropy_at_298_K_J_per_mol_K": -3, "ωB97M-V_Gibbs_energy_at_1_bar_kJ_per_mol": {"298 K": 278, "500 K": 279, "700 K": 280}, "D3(BJ)_dispersion's_part_of_PBE0's_value_kJ_per_mol": -4.1}, "saddle_in_PBE0-D3(BJ)": {"imaginary_wavenumber_cm⁻¹": 896, "breaking": [{"bond": "C–H", "length_Å": 1.73, "order": 0.27}, {"bond": "N–C", "length_Å": 1.576, "order": 0.82}], "forming": [{"bond": "N–H", "length_Å": 1.127, "order": 0.59}], "moving_hydrogen's_intrinsic_charge_e": 0.3, "centre's_intrinsic_charge_e": 1.49, "atoms_Å": "Si 0.000 0.000 0.000; C -1.103 -0.633 2.903; C -0.197 0.589 2.813; C 1.113 0.308 3.551; C -0.890 1.785 3.456; N 0.076 0.911 1.419; H -0.643 -1.501 2.425; H -1.294 -0.884 3.948; H -2.058 -0.444 2.412; H 1.788 1.162 3.465; H 1.615 -0.564 3.124; H 0.939 0.111 4.612; H -1.835 1.995 2.953; H -1.091 1.599 4.513; H -0.264 2.677 3.381; H 0.344 1.881 1.260; C -3.909 -0.680 -0.768; C -2.708 0.221 -1.031; C -2.866 1.509 -0.231; C -2.647 0.552 -2.524; N -1.507 -0.506 -0.617; H -3.976 -0.925 0.294; H -4.837 -0.191 -1.069; H -3.824 -1.613 -1.333; H -3.768 2.035 -0.549; H -2.022 2.188 -0.369; H -2.947 1.293 0.834; H -2.498 -0.357 -3.111; H -3.569 1.030 -2.860; H -1.825 1.238 -2.737; H -1.632 -1.504 -0.649; C 2.660 -2.994 -0.557; C 1.243 -2.497 -0.824; C 0.264 -3.649 -0.598; C 1.148 -2.017 -2.270; N 0.972 -1.396 0.101; H 2.913 -3.824 -1.218; H 2.755 -3.345 0.474; H 3.384 -2.193 -0.716; H 0.504 -4.502 -1.238; H -0.762 -3.349 -0.824; H 0.297 -3.976 0.442; H 1.883 -1.233 -2.462; H 1.339 -2.841 -2.960; H 0.153 -1.622 -2.487; H 1.613 -1.380 0.878; C 3.014 1.219 -0.365; C 1.942 2.053 -1.038; C 1.443 3.259 -0.271; C 2.335 2.388 -2.465; N 0.588 1.257 -1.165; H 2.735 0.975 0.660; H 3.930 1.810 -0.329; H 3.226 0.288 -0.899; H 0.160 2.247 -0.840; H 1.679 4.198 -0.774; H 1.840 3.304 0.748; H 3.254 2.975 -2.454; H 1.561 2.994 -2.942; H 2.510 1.492 -3.071; H 0.382 0.994 -2.124"}}, "rates": {"method": "Transition-state theory for this one path, with no tunnelling or recrossing. It's capped where the step or its reverse would outrun the collisions of hard spheres 5 Å across. It's the forward rate alone, in the high-pressure limit, so a small molecule at a reactor's pressure can be far slower, and a surface far faster. The rates aren't checked against measurements, and an error of 10 kJ/mol changes one 8-fold at 300 °C. The methods share their entropies, whose error can be tenfold too, and isn't in the spread.", "200 °C": {"log10_of_the_rate_per_s": {"ωB97M-V": -17.8, "PBE0-D3(BJ)": -17.0, "r²SCAN-D4": -16.7, "ωB97M(2)": -18.1}, "spread_across_methods_in_powers_of_ten": 1.4, "in_ωB97M-V": {"set_by": "the saddle", "ΔH_kJ_per_mol": 276, "log10_of_the_prefactor_of_exp(−ΔH/RT)_per_s": 12.7}}, "300 °C": {"log10_of_the_rate_per_s": {"ωB97M-V": -12.3, "PBE0-D3(BJ)": -11.7, "r²SCAN-D4": -11.5, "ωB97M(2)": -12.6}, "spread_across_methods_in_powers_of_ten": 1.1, "in_ωB97M-V": {"set_by": "the saddle", "ΔH_kJ_per_mol": 276, "log10_of_the_prefactor_of_exp(−ΔH/RT)_per_s": 12.8}}, "400 °C": {"log10_of_the_rate_per_s": {"ωB97M-V": -8.5, "PBE0-D3(BJ)": -8.0, "r²SCAN-D4": -7.8, "ωB97M(2)": -8.8}, "spread_across_methods_in_powers_of_ten": 1.0, "in_ωB97M-V": {"set_by": "the saddle", "ΔH_kJ_per_mol": 275, "log10_of_the_prefactor_of_exp(−ΔH/RT)_per_s": 12.8}}}, "species": [{"species": "Si(NHtBu)4", "name": "tetrakis(tert-butylamino)silane", "formula": "C16H40N4Si", "spin": "singlet", "starts_relaxed": {"by the learned potential": 48, "by DFT, until clearly higher": 2}, "in_PBE0-D3(BJ)": {"bonds_to_the_centre": [{"ligand": "NHtBu", "count": 4, "distances_Å": {"Si–N": 1.717}, "bond_order": 0.83, "relaxed_force_constant_N_per_m": 415, "ligand's_intrinsic_charge_e": -0.37}], "angles_degrees": {"N–Si–N": [106, 117]}, "centre's_charge_e": {"intrinsic": 1.48, "Bader": 3.17}, "dipole_moment_D": 0.01, "highest_filled_level_eV": -6.09, "orbital_gap_eV": 5.79, "zero_point_energy_kJ_per_mol": 1458.3, "entropy_at_298_K_J_per_mol_K": 739, "strongest_harmonic_infrared_bands_[cm⁻¹,km/mol]": [[1065, 210], [1268, 420], [1406, 347], [3037, 197], [3132, 354]], "atoms_Å": "Si 0.000 0.000 0.000; C -1.255 -0.896 2.828; C -0.291 0.284 2.885; C 0.983 -0.135 3.623; C -0.951 1.428 3.651; N 0.022 0.755 1.542; H -0.831 -1.723 2.257; H -1.475 -1.252 3.836; H -2.190 -0.604 2.348; H 1.695 0.693 3.651; H 1.467 -0.976 3.121; H 0.769 -0.439 4.650; H -1.871 1.738 3.153; H -1.193 1.129 4.673; H -0.282 2.291 3.704; H 0.219 1.742 1.519; C -3.940 -0.577 -0.641; C -2.713 0.238 -1.037; C -2.776 1.597 -0.347; C -2.719 0.437 -2.555; N -1.524 -0.494 -0.619; H -3.968 -0.724 0.440; H -4.861 -0.077 -0.948; H -3.919 -1.561 -1.119; H -3.661 2.145 -0.676; H -1.895 2.197 -0.580; H -2.821 1.475 0.735; H -2.649 -0.526 -3.065; H -3.632 0.937 -2.889; H -1.871 1.047 -2.873; H -1.665 -1.490 -0.627; C 2.651 -3.008 -0.441; C 1.227 -2.541 -0.727; C 0.268 -3.713 -0.502; C 1.136 -2.083 -2.178; N 0.916 -1.441 0.178; H 2.928 -3.845 -1.085; H 2.747 -3.339 0.597; H 3.359 -2.193 -0.607; H 0.523 -4.566 -1.136; H -0.761 -3.426 -0.730; H 0.302 -4.037 0.540; H 1.847 -1.279 -2.371; H 1.357 -2.914 -2.850; H 0.138 -1.709 -2.411; H 1.401 -1.520 1.056; C 2.893 1.383 -0.299; C 1.777 2.018 -1.122; C 1.468 3.412 -0.570; C 2.242 2.153 -2.569; N 0.585 1.180 -1.102; H 2.584 1.239 0.738; H 3.778 2.022 -0.308; H 3.162 0.408 -0.706; H 1.162 3.358 0.477; H 0.653 3.871 -1.133; H 2.340 4.068 -0.629; H 3.128 2.787 -2.641; H 1.458 2.602 -3.185; H 2.483 1.172 -2.985; H 0.043 1.266 -1.945"}}, {"species": "Si(NH2)(NHtBu)3", "name": "aminotris(tert-butylamino)silane", "formula": "C12H32N4Si", "spin": "singlet", "starts_relaxed": {"by the learned potential": 56, "by DFT, until clearly higher": 2}, "in_PBE0-D3(BJ)": {"bonds_to_the_centre": [{"ligand": "NH2", "count": 1, "distances_Å": {"Si–N": 1.728}, "bond_order": 0.82, "relaxed_force_constant_N_per_m": 365, "ligand's_intrinsic_charge_e": -0.39}, {"ligand": "NHtBu", "count": 3, "distances_Å": {"Si–N": 1.719}, "bond_order": 0.83, "relaxed_force_constant_N_per_m": 415, "ligand's_intrinsic_charge_e": -0.37}], "angles_degrees": {"N–Si–N": [102, 105, 106, 119, 120]}, "centre's_charge_e": {"intrinsic": 1.49, "Bader": 3.17}, "dipole_moment_D": 0.59, "highest_filled_level_eV": -6.11, "orbital_gap_eV": 5.8, "zero_point_energy_kJ_per_mol": 1164.3, "entropy_at_298_K_J_per_mol_K": 656, "strongest_harmonic_infrared_bands_[cm⁻¹,km/mol]": [[1266, 290], [1406, 253], [3038, 157], [3113, 129], [3127, 259]], "atoms_Å": "Si 0.000 0.000 0.000; N 0.935 0.574 1.335; H 1.216 1.542 1.338; H 0.636 0.304 2.258; C -3.719 -0.329 -0.219; C -2.793 0.758 0.335; C -3.441 2.119 0.106; C -2.600 0.544 1.833; N -1.508 0.745 -0.355; H -4.706 -0.288 0.249; H -3.842 -0.209 -1.297; H -3.307 -1.323 -0.035; H -4.416 2.178 0.594; H -2.806 2.914 0.504; H -3.590 2.300 -0.962; H -3.565 0.542 2.344; H -2.108 -0.410 2.030; H -1.986 1.341 2.255; H -1.473 1.401 -1.117; C 2.242 -0.222 -3.329; C 0.881 0.172 -2.763; C 0.414 1.462 -3.443; C -0.119 -0.942 -3.054; N 1.023 0.372 -1.326; H 2.592 -1.148 -2.868; H 2.982 0.559 -3.133; H 2.191 -0.370 -4.410; H -0.575 1.752 -3.085; H 1.105 2.278 -3.224; H 0.354 1.342 -4.528; H -0.230 -1.077 -4.132; H -1.100 -0.708 -2.636; H 0.217 -1.884 -2.617; H 1.955 0.650 -1.065; C -0.144 -4.038 0.258; C 0.440 -2.748 0.823; C 1.883 -2.600 0.349; C 0.414 -2.813 2.352; N -0.378 -1.636 0.346; H -0.126 -4.019 -0.833; H 0.424 -4.906 0.597; H -1.180 -4.167 0.584; H 2.490 -3.430 0.718; H 1.929 -2.593 -0.741; H 2.316 -1.668 0.715; H -0.614 -2.891 2.712; H 0.860 -1.913 2.779; H 0.977 -3.673 2.722; H -1.280 -1.935 0.017"}}, {"species": "Me2C=CH2", "name": "isobutene", "formula": "C4H8", "smiles": "C=C(C)C", "spin": "singlet"}], "run_times": ["search over shapes, conformers and spins, with the learned potential OrbMol-v2, 3 runs (12 to 61 atoms): 18 to 766 s each on 4 vCPUs (AMD EPYC, Intel Xeon).", "PBE0-D3(BJ) relaxations and vibrations, in the DFT code (61 atoms): 577 s on 32 vCPUs (AMD EPYC).", "single points in four functionals, with PBE0's charges and bond orders, in the DFT code, 2 runs (61 atoms): 345 to 461 s each on 32 vCPUs (AMD EPYC).", "PBE0-D3(BJ) relaxations and vibrations, in the DFT code (49 atoms): 521 s on 16 vCPUs (AMD EPYC).", "single points in four functionals, with PBE0's charges and bond orders, in the DFT code (49 atoms): 435 s on 16 vCPUs (AMD EPYC).", "PBE0-D3(BJ) relaxations and vibrations, in the DFT code (12 atoms): 16 s on 4 vCPUs (AMD EPYC).", "single points in four functionals, with PBE0's charges and bond orders, in the DFT code (12 atoms): 53 s on 4 vCPUs (AMD EPYC).", "search for the saddle point, with the learned potential OrbMol-v2 (61 atoms): 4,262 s on 4 vCPUs (AMD EPYC).", "PBE0-D3(BJ) saddle search and vibrations, in the DFT code (61 atoms): 550 s on 32 vCPUs (Intel Xeon)."]}